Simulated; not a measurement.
{"formula": "CrRuO4", "space_group": "I4_1md", "property": "magnetic ordering temperature, exchange couplings and magnons", "method": {"name": "r²SCAN linear response, with a classical Monte Carlo", "program": "The DFT code and UppASD 6.0.2"}, "notes": ["The spins are turned slightly, with all the electrons free to relax, and the energy is mapped on E = −Σ J e·e over pairs of unit vectors, so a positive J favours parallel spins.", "The response leaves out the U with which the crystal was relaxed.", "The Curie–Weiss temperature is much rougher than an ordering temperature, and can have the wrong sign where couplings compete.", "A coupling's neighbours are the number of such pairs that an atom of its first site has, on average.", "An element's sites are numbered as they come in the structure.", "The remaining notes are on the crystal's structure and ground state.", "r²SCAN+U can choose the wrong magnetic order, or give one to a crystal that really has none."], "caution": "Some of these results are doubtful; see the notes after them.", "values": {"curie_temperature_K": 254, "mean_field_temperature_K": 495, "curie_weiss_temperature_K": -589, "model_keeps_the_order": true, "magnon_bandwidth_meV": 163, "mean_spins_with_what_they_induce_μB": {"Cr": 2.44, "Ru": 2.45}, "chief_couplings": [{"pair": "Cr–Ru", "distance_Å": 2.9, "neighbours": 1, "spins": "opposed", "J_meV": -44.9}, {"pair": "Cr–Ru", "distance_Å": 3.03, "neighbours": 1, "spins": "opposed", "J_meV": -13.6}, {"pair": "Cr–Ru", "distance_Å": 3.52, "neighbours": 2, "spins": "opposed", "J_meV": -31.9}, {"pair": "Cr–Ru", "distance_Å": 3.57, "neighbours": 2, "spins": "opposed", "J_meV": -14.0}, {"pair": "Cr–Cr", "distance_Å": 3.55, "neighbours": 4, "spins": "parallel", "J_meV": 8.7}, {"pair": "Ru–Ru", "distance_Å": 3.55, "neighbours": 4, "spins": "parallel", "J_meV": -9.7}]}, "structure": {"cell": {"a": 6.441, "c": 5.934}, "sites": [["Cr", "4a", 0, 0, 0], ["Ru", "4a", 0, 0, 0.4889], ["O", "8b", 0, 0.1996, 0.2519], ["O", "8b", 0, 0.1925, 0.7469]], "relaxed_in": "r²SCAN+U (U = 1 eV on Cr)", "starting_structure": "a calculated one from the Alexandria database"}, "ground_state": {"method": "r²SCAN+U", "program": "dft", "energy_above_hull_meV_per_atom": 0, "magnetic_order": "ferrimagnetic"}, "notes_on_the_results": {"notes": ["An oxide or a halide without a gap is often a false metal, whose couplings can be far from the real crystal's.", "In this calculation it is a metal. The moments on O1 (0.18 μB) and O2 (0.16 μB) count as induced, and not as spins. Induced moments are by Hirshfeld's partitioning.", "All of one atom's couplings add up to: Cr +162, Ru +82.0 meV. In such a sum each counts as positive where it favours this order. The model fades them out between 12 and 24 Å, and each sum is of the faded ones, though the chief couplings are given whole. In the model, parallel spins lie 137 meV per spin above this order, with the structure held.", "In the model this order is stable against every small turn, so no spiral, canting or other order lies lower.", "Couplings that oppose this order cancel 32% of those that favour it. The Monte Carlo's figure is sensitive to errors in that share.", "The magnons are from linear spin-wave theory without anisotropy, and long waves travel at 27 km/s in the fastest direction and 7.5 in the slowest. The higher magnons would be broadened by the electrons' spin flips.", "The response is on a k-mesh of 729 points, with a smearing of 0.1 eV.", "A metal's distant couplings converge slowly. In our test on 142 metals of up to 16 atoms, by the force theorem, a k-mesh 1.5 times as fine, with the couplings faded out by 36 Å, changed the mean-field temperature by a median 1%. It changed those stiffnesses and magnon speeds that we would give as values by a median 3%, and one in ten by over 14%, and it reversed the order's stability against small turns in 9 of the metals.", "The remaining notes are on the crystal's structure and ground state.", "The crystal comes out as a metal with its U, which suits insulators: a U favours moments, and an order of charges or orbitals that would open a gap can be missed.", "The ground state leaves out spin–orbit coupling, which is strong on Ru, and can change or remove the moments, and with them the order and any gap."]}, "run_times": {"this_property": ["r²SCAN single point (12 atoms, 5×5×5 k-mesh, spin-polarised, light settings): 20 s on 4 vCPUs (AMD EPYC).", "r²SCAN single point with exchange couplings (12 atoms, 9×9×9 k-mesh, spin-polarised): 9.9 min on 8 vCPUs (Intel Xeon).", "UppASD, classical Heisenberg Monte Carlo temperature scan with the model's ground state and spin waves (4 spins and 3,856 couplings per cell, supercells of some thousands of spins): 6.2 min on 2 vCPUs (AMD EPYC).", "Together these used 93 vCPU-minutes."]}}